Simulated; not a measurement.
{"formula": "AgBiW2O8", "space_group": "C2/m", "property": "orbital make-up of the electronic states", "method": {"name": "r²SCAN, with Löwdin's projections of the states", "program": "our DFT code", "known_error": "In our tests on 61 crystals, our DFT code and VASP agreed within 0.05 eV on a centre and 1 point on a share nine times in ten, but another choice of orbitals often changes a share by 10 to 60% of itself, and typically moves a centre by 0.1 eV, or by 0.3 for an early metal's d and 0.7 for a metal's p."}, "notes": ["Our DFT code projects the states on free atoms' orbitals, made orthogonal by Löwdin's method, and our own script averages over energy, so counts and shares are approximate.", "A shell's centre is the mean energy of the middle 80% of its filled states, over all its element's atoms, and its marks are the means around their 10% and 90% points. Its count includes its share of the bonds, so a formally empty shell has one too.", "What a shell has below the lowest energy that is counted, as in the 2s bands of N, O and F, is left out, so its count can be short.", "Energies are from the valence-band top, and states are counted down to −12 eV, or −17 for Bi 6s. A shell may have gaps between its marks, so its centre is a mean and needn't be a level. Weight in a distant band can pull a mark far out, and the centre too.", "The shares of the highest filled and the lowest empty state are means over any states that are degenerate with them. Those within 0.3 eV can differ, since a flatter band nearby can outweigh that state.", "The rest of the states lies in shells that aren't named, such as most elements' outer s, or in no orbital, as between the atoms. Most metals' empty p shells aren't projected on, so their neighbours' counts and shares take in part of that weight.", "These states are calculated without spin–orbit coupling, which would split Bi 6p and W 5d.", "The remaining notes are on the crystal's structure and ground state.", "r²SCAN puts Cu's and Ag's filled d levels too high, so such a compound's gap is typically 0.8 to 1.5 eV too narrow, and can close.", "With spin–orbit coupling a gap in r²SCAN is usually too narrow, so it needn't be nearer the real one than the gap without."], "values": {"filled_shells": {"Ag 4d": {"electrons_per_atom": 9.9, "centre_eV": -1.2, "lower_mark_eV": -2.9, "upper_mark_eV": -0.4}, "Bi 6s": {"electrons_per_atom": 1.8, "centre_eV": -8.12, "lower_mark_eV": -9.9, "upper_mark_eV": -1.1}, "Bi 6p": {"electrons_per_atom": 1.1, "centre_eV": -4.7, "lower_mark_eV": -6.2, "upper_mark_eV": -2.1}, "W 5d": {"electrons_per_atom": 3.1, "centre_eV": -4.74, "lower_mark_eV": -6.2, "upper_mark_eV": -2.6}, "O 2p": {"electrons_per_atom": 4.9, "centre_eV": -3.14, "lower_mark_eV": -5.7, "upper_mark_eV": -1.1}}, "shares_within_0.3_eV_of_the_valence_band_top_percent": {"Ag 4d": 50, "O 2p": 43, "W 5d": 2, "Bi 6s": 2, "the rest": 3}, "shares_within_0.3_eV_of_the_conduction_band_bottom_percent": {"W 5d": 58, "O 2p": 21, "Bi 6p": 10, "the rest": 10}, "shares_of_the_highest_filled_state_percent": {"O 2p": 47, "Ag 4d": 46, "Bi 6s": 2, "W 5d": 1, "the rest": 3}, "shares_of_the_lowest_empty_state_percent": {"W 5d": 57, "Bi 6p": 16, "O 2p": 14, "the rest": 12}}, "structure": {"cell": {"a": 10.181, "b": 11.058, "c": 7.271, "beta": 128.21}, "sites": [["Ag", "4i", 0.1973, 0, 0.5128], ["Bi", "4g", 0, 0.2147, 0], ["W", "4h", 0, 0.3412, 0.5], ["W", "4i", 0.2838, 0, 0.0199], ["O", "4i", 0.0596, 0, 0.8402], ["O", "4i", 0.4798, 0, 0.66], ["O", "8j", 0.0547, 0.2437, 0.3631], ["O", "8j", 0.1732, 0.3752, 0.0956], ["O", "8j", 0.2231, 0.3789, 0.7644]], "relaxed_in": "r²SCAN", "starting_structure": "a calculated one from the Materials Project"}, "ground_state": {"method": "r²SCAN", "program": "our DFT code", "energy_above_hull_meV_per_atom": 0, "magnetic_order": "none"}, "run_times": {"this_property": ["Our DFT code, r²SCAN single point with density of states (24 atoms, 80 k-points, 810-point k-mesh for the density of states): 58 s on 16 vCPUs (AMD EPYC)."]}}